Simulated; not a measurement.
{"guest": "As", "face": "Ru(10-11)", "about": "As in place of Ru, from the face inwards. That bears on whether it gathers at the face of a growing film of Ru, or is buried in it. The face was cut from the crystal with a = 2.71, c = 4.28 Å.", "method": "Plane-wave PAW DFT in VASP 6.6.1, with its usual datasets at 450 eV. rev-vdW-DF2 made the structures, from the proposals of the learned potential PET-MAD. RPBE, BEEF-vdW and r²SCAN+rVV10 are single points on those, with all lengths scaled to each one's own lattice. The face is an ideal one, in a small cell with no other defect, and energies are electronic unless they say otherwise. The slab is Ru60, 10.5 Å thick with its lowest 20 atoms held, in a cell of 0.66 nm² by 24.1 Å. Its k-mesh is 3×3 for structures and 4×4 shifted for energies, which are extrapolated from a Gaussian smearing of 0.2 eV, and have a dipole correction. The slab's runs have no spin, and each state was tested for a magnet from one start in rev-vdW-DF2. Against rev-vdW-DF2's, lengths are +0.9% in RPBE, +0.8% in BEEF-vdW, -0.3% in r²SCAN+rVV10. The guest is counted from AsH3 less 3/2 H2, in the gas, and the atom that it replaces from solid Ru.", "search": "One Ru atom was replaced in each of 4 of its planes. At each site, PET-MAD relaxed 32 starts up to 1.5 Å off the site, and DFT the lowest one or two that stayed within 2.4 Å of it and left the other atoms on theirs. Any structure in which whole planes of the film had slid was set aside, even if lower, since these values are for the unfaulted film. The guest may be lower between the atoms, on top of the face, or where a neighbour has filled the site, none of which is sought here, and nor is any barrier.", "known_errors": ["Our check against measurements, mostly quoted ones, had only lone atoms in pure metals, with no halogen and only two on a lattice site. It added the interstitials' zero-point energies. For the deepest H's energy against the enthalpy of solution in the bulk, in 14 cases (H), rev-vdW-DF2 was off by a mean 0.11 eV (24% of their mean size), and by 21% in the changes between them, which met our mark. The first figure is 42% in RPBE, 52% in BEEF-vdW and 23% in r²SCAN+rVV10. For the face's state against the deepest, beside the enthalpy of segregation, in 15 cases (C, S, Si and H), rev-vdW-DF2 was off by a mean 0.29 eV (23% of their mean size), and by 56% in the changes between them, which missed our mark. The first figure is 25% in RPBE, 25% in BEEF-vdW and 30% in r²SCAN+rVV10. Those on a lattice site were off by 0.70 eV (50%) and 0.75 eV (79%), against measurements that we had marked beforehand as weak.", "In random samples, the differences between a case's states and tops moved by a mean 0.01 eV (1% of their mean size) and at most 0.10 eV, in 174 cases, with two more k-points each way in rev-vdW-DF2. Lone atoms' formation energies then moved by a mean 0.01 eV (1% of their mean size) and at most 0.14 eV, in 171 cases. The Bader charges' grid wasn't tested.", "Our DFT code, a second code with its own datasets, differed on the energies between states and tops by a mean 0.02 eV (1% of their mean size) and at most 0.14 eV, in 122 cases, and in r²SCAN+rVV10 by a mean 0.02 eV (1% of their mean size) and at most 0.15 eV, in 122 cases. It didn't repeat the formation energies.", "On lattice sites, a larger slab moved those differences in rev-vdW-DF2 by a mean 0.11 eV (13% of their mean size) and at most 0.53 eV, in 18 cases, and the formation energies by a mean 0.09 eV (5% of their mean size) and at most 0.59 eV, in 20 cases.", "Between the atoms, a larger slab moved those differences in rev-vdW-DF2 by a mean 0.08 eV (4% of their mean size) and at most 0.37 eV, in 9 cases, and the formation energies by a mean 0.05 eV (4% of their mean size) and at most 0.20 eV, in 9 cases.", "With three times the starts, on the same potential, 1 of 119 states and 1 of 15 tops were new or over 0.05 eV lower."], "sites": [{"site_under_the_outermost_atoms_Å": 0.0, "the_guest_lies": "in the site", "formation_energy_eV": {"rev-vdW-DF2": -2.6, "RPBE": -2.02, "BEEF-vdW": -2.4, "r²SCAN+rVV10": -2.6, "range": "0.58 eV, 24% of their mean size", "signs": "agree"}, "energy_over_that_at_4.4_Å_eV": {"rev-vdW-DF2": -2.6, "RPBE": -2.46, "BEEF-vdW": -2.42, "r²SCAN+rVV10": -2.74, "range": "0.32 eV, 13% of their mean size", "signs": "agree"}, "in_rev-vdW-DF2": {"move_off_the_site_Å": 0.14, "height_over_the_clean_face's_outermost_atoms_Å": 0.12, "nearest_neighbours_Å": {"Ru": [2.64, 2.7, 2.7, 2.71, 2.72, 2.73, 2.74, 2.74]}, "bader_charge_e": -0.16, "largest_move_of_a_film_atom_Å": 0.05, "it_and_its_neighbours_Å": "As 0.00 0.00 0.12; Ru 1.53 2.12 -0.26; Ru -2.45 -1.06 -0.29; Ru -0.23 -2.66 -0.29; Ru -0.70 -0.98 -2.31; Ru -2.24 1.55 0.02; Ru 2.18 -1.64 0.02; Ru -0.50 1.67 -1.99; Ru 1.74 0.06 -1.99"}}, {"site_under_the_outermost_atoms_Å": 0.3, "the_guest_lies": "in the site", "formation_energy_eV": {"rev-vdW-DF2": -2.13, "RPBE": -1.58, "BEEF-vdW": -1.96, "r²SCAN+rVV10": -2.11, "range": "0.55 eV, 28% of their mean size", "signs": "agree"}, "energy_over_that_at_4.4_Å_eV": {"rev-vdW-DF2": -2.13, "RPBE": -2.01, "BEEF-vdW": -1.99, "r²SCAN+rVV10": -2.25, "range": "0.26 eV, 12% of their mean size", "signs": "agree"}, "in_rev-vdW-DF2": {"move_off_the_site_Å": 0.19, "height_over_the_clean_face's_outermost_atoms_Å": -0.1, "nearest_neighbours_Å": {"Ru": [2.65, 2.65, 2.65, 2.73, 2.73, 2.77, 2.77, 2.83, 2.83]}, "bader_charge_e": -0.14, "largest_move_of_a_film_atom_Å": 0.06, "it_and_its_neighbours_Å": "As 0.00 0.00 -0.10; Ru 0.27 2.63 0.01; Ru 2.41 1.09 0.01; Ru -1.55 -2.15 0.01; Ru -2.19 1.62 -0.27; Ru 2.23 -1.56 -0.27; Ru -1.99 -0.44 -1.98; Ru 0.21 -2.03 -1.98; Ru -0.43 1.71 -2.31; Ru 1.76 0.14 -2.31"}}, {"site_under_the_outermost_atoms_Å": 2.3, "the_guest_lies": "in the site", "formation_energy_eV": {"rev-vdW-DF2": 0.24, "RPBE": 0.67, "BEEF-vdW": 0.24, "r²SCAN+rVV10": 0.39, "range": "0.43 eV, 112% of their mean size", "signs": "agree"}, "energy_over_that_at_4.4_Å_eV": {"rev-vdW-DF2": 0.24, "RPBE": 0.24, "BEEF-vdW": 0.22, "r²SCAN+rVV10": 0.25, "range": "0.03 eV, 13% of their mean size", "signs": "agree"}, "in_rev-vdW-DF2": {"move_off_the_site_Å": 0.03, "height_over_the_clean_face's_outermost_atoms_Å": -2.27, "nearest_neighbours_Å": {"Ru": [2.6, 2.63, 2.63, 2.66, 2.66, 2.67, 2.69, 2.69, 2.75, 2.75, 2.78, 2.78]}, "bader_charge_e": 0.05, "largest_move_of_a_film_atom_Å": 0.06, "it_and_its_neighbours_Å": "As 0.00 0.00 -2.27; Ru 0.69 0.96 0.04; Ru 0.51 -1.64 -0.28; Ru -1.72 -0.04 -0.28; Ru 0.25 -1.98 -4.03; Ru -1.96 -0.39 -4.04; Ru -1.55 -2.15 -1.95; Ru 2.44 1.08 -1.95; Ru 0.25 2.65 -1.94; Ru -2.21 1.63 -2.27; Ru 2.25 -1.57 -2.27; Ru -0.41 1.76 -4.39; Ru 1.80 0.16 -4.39"}}, {"site_under_the_outermost_atoms_Å": 4.4, "the_guest_lies": "in the site", "formation_energy_eV": {"rev-vdW-DF2": 0.0, "RPBE": 0.43, "BEEF-vdW": 0.02, "r²SCAN+rVV10": 0.14, "range": "0.43 eV, 292% of their mean size", "signs": "too near zero to tell"}, "in_rev-vdW-DF2": {"move_off_the_site_Å": 0.02, "height_over_the_clean_face's_outermost_atoms_Å": -4.38, "nearest_neighbours_Å": {"Ru": [2.66, 2.66, 2.66, 2.66, 2.68, 2.7, 2.72, 2.72, 2.74, 2.75, 2.8, 2.8]}, "bader_charge_e": -0.04, "largest_move_of_a_film_atom_Å": 0.05, "it_and_its_neighbours_Å": "As 0.00 0.00 -4.38; Ru 0.21 2.62 -4.01; Ru 2.42 1.03 -4.01; Ru -2.00 -0.45 -6.08; Ru 0.21 -2.04 -6.08; Ru -1.55 -2.16 -4.02; Ru 0.65 0.90 -1.92; Ru -0.45 1.71 -6.45; Ru 1.76 0.12 -6.45; Ru -2.24 1.58 -4.35; Ru 2.22 -1.62 -4.35; Ru -1.79 -0.14 -2.24; Ru 0.43 -1.75 -2.24"}}], "run_times": ["rev-vdW-DF2 single points on a crystal at several volumes in VASP (2 atoms): 370 s on 16 vCPUs (AMD EPYC).", "RPBE single points on a crystal at several volumes in VASP (2 atoms): 45 s on 16 vCPUs (AMD EPYC).", "BEEF-vdW single points on a crystal at several volumes in VASP (2 atoms): 384 s on 16 vCPUs (AMD EPYC).", "r²SCAN+rVV10 single points on a crystal at several volumes in VASP (2 atoms): 132 s on 16 vCPUs (AMD EPYC).", "a search with the learned potential PET-MAD, 5 runs (60 atoms): 32 to 77 s each on 16 vCPUs (AMD EPYC, Intel Xeon).", "rev-vdW-DF2 relaxation of a slab in VASP, with the learned potential PET-MAD choosing the steps, 6 runs (60 atoms): 1,067 to 2,813 s each on 16 vCPUs (AMD EPYC, Intel Xeon).", "rev-vdW-DF2 single point on a slab in VASP, with Bader's charges by critic2, 5 runs (60 atoms): 1,082 to 1,771 s each on 16 vCPUs (AMD EPYC, Intel Xeon).", "RPBE, BEEF-vdW and r²SCAN+rVV10 single points on a slab in VASP, 5 runs (60 atoms): 4,204 to 7,229 s each on 16 vCPUs (AMD EPYC, Intel Xeon).", "rev-vdW-DF2 test for spin in VASP, 5 runs (60 atoms): 2,128 to 3,469 s each on 16 vCPUs (AMD EPYC, Intel Xeon).", "rev-vdW-DF2 relaxation of a molecule, and its single points in four functionals, in VASP, 2 runs (2 to 4 atoms): 132 to 254 s each on 16 vCPUs (AMD EPYC)."]}